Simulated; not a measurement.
{"material": "amorphous As₁₄Se₈₆", "nominal_atomic_percent": {"As": 14.0, "Se": 86.0}, "how_its_cells_were_made": "A learned potential (a NEP) cooled 6 melts of about 100 atoms (starting temperature 1200 K) at 0.7 K/ps, under 0.3 GPa, and another, PET-MAD, annealed them. VASP, in r²SCAN+rVV10 without spin, then relaxed each glass's atoms and volume at 0 K. The melts were cooled under a load, which was chosen to bring six trial glasses near their measured densities. So fast a quench leaves more disorder than a real glass has, and the composition may really crystallise or unmix.", "cell": "Number 3 of 6. One cell's values scatter about the glass's.", "atoms_in_the_cell": {"As": 14, "Se": 86}, "structure": {"method": "A learned potential's quench, last relaxed in r²SCAN+rVV10 by our DFT code.", "cubic_cell_side_angstrom": 14.604, "positions_angstrom": {"As": [[0.96, 2.1, 4.96], [6.28, 5.71, 9.59], [12.3, 0.14, 2.18], [2.74, 1.95, 11.74], [7.46, 9.35, 13.96], [7.44, 3.91, 14.18], [4.12, 10.1, 12.41], [2.21, 3.94, 8.08], [1.78, 4.33, 14.5], [14.16, 2.38, 10.13], [14.03, 7.24, 0.17], [13.05, 9.67, 10.87], [0.91, 8.59, 6.22], [7.48, 10.87, 6.02]], "Se": [[8.42, 10.64, 1.18], [4.31, 13.23, 10.59], [2.94, 10.29, 2.02], [1.02, 12.38, 12.19], [0.94, 6.23, 13.25], [2.62, 13.35, 4.86], [8.3, 1.73, 5.01], [1.84, 7.97, 4.09], [12.39, 6.33, 7.4], [4.49, 3.12, 7.74], [10.94, 6.96, 3.66], [12.21, 11.86, 11.48], [5.02, 3.35, 3.61], [1.68, 4.27, 5.74], [10.74, 7.05, 8.9], [10.17, 0.33, 0.96], [13.18, 0.21, 10.0], [4.95, 12.13, 8.61], [14.6, 11.73, 3.07], [7.76, 10.1, 9.51], [5.61, 13.86, 7.17], [5.64, 12.62, 1.18], [5.5, 1.45, 14.0], [6.62, 5.34, 12.63], [8.77, 4.07, 7.91], [7.34, 0.14, 13.31], [4.16, 8.99, 10.23], [9.32, 3.2, 12.41], [1.64, 2.18, 2.64], [13.91, 14.22, 0.48], [14.14, 7.28, 3.7], [5.76, 9.27, 6.7], [13.3, 2.89, 4.39], [12.2, 0.43, 7.8], [10.81, 9.47, 8.64], [9.47, 9.15, 12.65], [3.32, 12.47, 0.99], [3.18, 5.74, 1.36], [10.5, 13.25, 13.98], [2.15, 10.46, 7.08], [6.28, 11.14, 12.84], [3.64, 0.25, 6.35], [12.36, 4.86, 12.24], [4.21, 6.65, 10.51], [0.44, 1.78, 12.36], [14.03, 5.58, 8.95], [8.54, 11.89, 10.71], [0.93, 7.29, 9.45], [10.59, 3.41, 9.22], [14.22, 5.68, 2.02], [10.6, 11.23, 0.59], [4.14, 8.1, 13.73], [3.5, 0.37, 13.45], [8.3, 8.12, 10.94], [12.78, 10.6, 4.1], [3.86, 1.48, 2.8], [5.35, 3.48, 9.92], [10.69, 12.44, 9.82], [8.39, 1.22, 11.51], [0.67, 10.08, 11.8], [6.11, 13.34, 3.38], [7.8, 2.0, 7.3], [11.93, 6.65, 13.65], [10.11, 4.21, 2.01], [12.17, 2.75, 7.58], [8.79, 5.58, 0.59], [3.41, 4.02, 12.79], [4.72, 9.05, 1.2], [8.72, 9.59, 4.4], [1.95, 13.37, 10.3], [10.62, 8.45, 5.38], [13.11, 9.91, 8.47], [1.29, 1.78, 8.57], [2.39, 7.26, 7.59], [5.81, 11.17, 4.33], [9.77, 12.91, 4.45], [9.7, 4.93, 4.18], [5.93, 5.73, 7.17], [11.61, 11.99, 5.6], [11.59, 2.89, 13.25], [7.38, 7.62, 7.26], [10.35, 0.64, 4.73], [5.26, 4.76, 1.72], [1.04, 12.36, 6.27], [12.94, 2.47, 2.12], [13.99, 11.89, 0.8]]}}, "density": {"method": "The volume that VASP's r²SCAN+rVV10 gave after the learned potential's quench.", "known_error": "It was about 4% under the measured density in 32 chalcogenide glasses and films.", "g_per_cm3": 4.18}, "thermal_conductivity": {"method": "Calculated by the harmonic theory of Allen and Feldman, in r²SCAN+rVV10 without spin, by our plane-wave PAW DFT code. That relaxed the cell's atoms again at its volume, to 0.003 eV/Å, and found its force constants by perturbation theory, at 300 eV and Γ. They were interpolated to 4×4×4 wavevectors, with the long-ranged forces of the Born charges. A mode's diffusivity sums its couplings to the others by the heat flux, and we gave that sum's delta function a Gaussian's standard deviation of 0.35 meV, which is four spacings of the lower half of the modes. The modes have Bose–Einstein statistics, and the structure is frozen at every temperature. Anharmonicity, the long free paths of sound waves, any electrons' heat and a film's interfaces are left out.", "known_error": "It usually reads low, and it failed its check on changes. For about 35 chalcogenide glasses and films at room temperature, it gave a median of about 0.75 of the measured value, and 0.6 to 1.15 for eight in ten. Most bulk selenides read about 0.7, as did Ge₂Sb₂Te₅, the best-measured film, while one laboratory's films and two Te-rich glasses mostly read high. It followed the changes among bulk Ge–Ga–Se glasses, but among like tellurides it did worse than assuming none. Other temperatures are unchecked, and many such glasses soften or crystallise below 600 K.", "at_300_k_w_per_m_k": 0.135, "along_x_y_and_z_at_300_k_w_per_m_k": [0.146, 0.13, 0.127], "by_temperature_w_per_m_k": {"100 K": 0.124, "150 K": 0.13, "200 K": 0.132, "250 K": 0.134, "300 K": 0.135, "400 K": 0.135, "500 K": 0.136, "600 K": 0.136}}, "dielectric_response": {"method": "Perturbation theory in r²SCAN+rVV10 by our DFT code, on one shifted k-point, with the ions' part from the harmonic modes at Γ. One soft mode can dominate that part in a cell.", "known_error": "These weren't checked against measurements, and defect levels in a quenched cell's gap can inflate them. In 99 chalcogenide cells the electronic constant was a median 6% above that of a method in VASP, and the static one 9%.", "electronic_dielectric_constant": 7.26, "static_dielectric_constant": 8.81, "mean_born_charges_e": {"As": 1.56, "Se": -0.25}}, "run_times": ["r²SCAN+rVV10 relaxation, perturbation theory with a field and Allen–Feldman sums in our DFT code (100 atoms): 1,238 s on 16 vCPUs (AMD EPYC)."]}